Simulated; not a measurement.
{"formula": "GeSe2", "space_group": "P2_1/c", "property": "pair of antisites", "of": {"defect": "Ge and Se on each other's sites", "charge": 0}, "method": {"name": "r²SCAN+rVV10 supercell, relaxed in a fixed cell", "program": "dft", "known_error": "It wasn't checked against measurement; in seven tests a larger cell changed it by up to 0.34 eV, and may change it by more where the two atoms aren't neighbours or leave their sites."}, "notes": ["Only the neutral defect was calculated, though in a crystal with a gap a charged one may cost less.", "An element's sites are numbered in the order in which the structure lists them.", "The remaining notes are on the crystal's structure and ground state.", "A real form can lie above another if it is made at high pressure or temperature. DFT can also misrank two forms, as r²SCAN puts rutile above anatase, and hcp Co above bcc.", "The gap in r²SCAN+rVV10 is typically 20 to 30% too narrow, by our tests."], "caution": "The crystal's structure or ground state is in some doubt; see the notes after the results.", "values": {"energy_to_exchange_two_nearby_atoms_eV": null}, "structure": {"cell": {"a": 7.035, "b": 16.937, "c": 11.844, "beta": 90.84}, "sites": [["Ge", "4e", 0.1708, 0.1492, 0.2772], ["Ge", "4e", 0.1592, 0.5005, 0.2994], ["Ge", "4e", 0.342, 0.1537, 0.7216], ["Ge", "4e", 0.326, 0.6903, 0.2269], ["Se", "4e", 0.0824, 0.6605, 0.0948], ["Se", "4e", 0.1585, 0.2449, 0.1334], ["Se", "4e", 0.174, 0.0223, 0.1927], ["Se", "4e", 0.2296, 0.116, 0.9019], ["Se", "4e", 0.2774, 0.0358, 0.6195], ["Se", "4e", 0.326, 0.6775, 0.791], ["Se", "4e", 0.3278, 0.6071, 0.3863], ["Se", "4e", 0.4259, 0.1705, 0.4034]], "relaxed_in": "r²SCAN+rVV10", "starting_structure": "a calculated one from the Materials Project"}, "ground_state": {"method": "r²SCAN+rVV10", "program": "dft", "energy_above_hull_meV_per_atom": 9, "magnetic_order": "none"}, "notes_on_the_results": {"notes": ["Its energy isn't settled. Of the 73 atoms over 5.2 Å away, it moves 2 by more than the 0.5 Å that is allowed. The largest such move is Se's 0.74 Å, so the supercell may be too small for it, or the crystal unstable. In a supercell of 96 atoms that repeats every 13.7 Å, the calculation gave 2.43 eV for the exchange of Ge3–Se2 (2.38 Å). A lone swap's energy in this crystal may be very different, so nothing here counts as a value. A learned potential (PET-OMat) gave DFT its first guess.", "The remaining notes are on the crystal's structure and ground state.", "The crystal lies 9 meV per atom above another structure of this formula, one from the Materials Project in space group I-42d, whose strongest bonds, judged by their lengths, form a three-dimensional network."]}, "run_times": {"this_property": ["The learned potential PET-OMat, relaxations of a supercell with an antisite pair, 2 runs (96 atoms): 1.7 min (3 defect positions) and 6.8 min (48 defect positions) on 16 vCPUs (AMD EPYC).", "r²SCAN+rVV10 relaxation in a fixed cell, 27 runs (96 atoms, 4 k-points): from 2.5 min (8 steps) to 7.0 min (21 steps) on 16 vCPUs, summing to 1.8 h.", "r²SCAN+rVV10 single point, 56 runs: from 22 s (48 atoms, 8 k-points) to 3.9 min (96 atoms, 4 k-points, spin-polarised) on 16 vCPUs (AMD EPYC), summing to 2.0 h.", "Together these used 64 vCPU-hours.", "Its runs, timed or not, include those on the perfect crystal."]}}